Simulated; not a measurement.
{"formula": "Pd7Bi3", "space_group": "C2/m", "property": "orbital make-up of the electronic states", "method": {"name": "r²SCAN, with Löwdin's projections of the states", "program": "our DFT code", "known_error": "In our tests on 61 crystals, our DFT code and VASP agreed within 0.05 eV on a centre and 1 point on a share nine times in ten, but another choice of orbitals often changes a share by 10 to 60% of itself, and typically moves a centre by 0.1 eV, or by 0.3 for an early metal's d and 0.7 for a metal's p."}, "notes": ["Our DFT code projects the states on free atoms' orbitals, made orthogonal by Löwdin's method, and our own script averages over energy, so counts and shares are approximate.", "A shell's centre is the mean energy of the middle 80% of its filled states, over all its element's atoms, and its marks are the means around their 10% and 90% points. Its count includes its share of the bonds, so a formally empty shell has one too.", "Energies are from the Fermi level, and states are counted down to −12 eV, or −17 for Bi 6s and Bi 6p. A shell may have gaps between its marks, so its centre is a mean and needn't be a level. Weight in a distant band can pull a mark far out, and the centre too.", "Densities of states are of both spins, and are converged to about 5%, except beside narrow peaks and in dips. Those at the Fermi level are averaged over about 0.1 eV, so beside a steep edge they take in its tail.", "The rest of the states lies in shells that aren't named, such as most elements' outer s, or in no orbital, as between the atoms. Most metals' empty p shells aren't projected on, so their neighbours' counts and shares take in part of that weight.", "These states are calculated without spin–orbit coupling, which would split Bi 6p."], "caution": "The crystal's structure or ground state is in some doubt; see the notes after the results.", "values": {"filled_shells": {"Pd 4d": {"electrons_per_atom": 9.4, "centre_eV": -2.71, "lower_mark_eV": -4.5, "upper_mark_eV": -1.2}, "Bi 6s": {"electrons_per_atom": 1.8, "centre_eV": -11.17, "lower_mark_eV": -12.6, "upper_mark_eV": -2.9}, "Bi 6p": {"electrons_per_atom": 3.0, "centre_eV": -4.15, "lower_mark_eV": -5.9, "upper_mark_eV": -0.7}}, "states_at_the_fermi_level_per_eV_per_atom": 0.48, "mean_states_per_eV_per_atom_in_ranges_from_the_fermi_level": {"−1.5 to 0 eV": 0.84, "−0.3 to 0 eV": 0.64, "0 to 0.3 eV": 0.45, "0 to 1.5 eV": 0.4}, "shares_at_the_fermi_level_percent": {"Pd 4d": 52, "Bi 6p": 32, "Bi 6s": 5, "the rest": 11}, "states_at_the_fermi_level_per_eV_per_atom_of_its_element": {"Pd 4d": 0.35, "Bi 6s": 0.072, "Bi 6p": 0.51}}, "structure": {"cell": {"a": 15.257, "b": 4.211, "c": 5.87, "beta": 106.26}, "sites": [["Pd", "2a", 0, 0, 0], ["Pd", "4i", 0.1977, 0, 0.6252], ["Pd", "4i", 0.3983, 0, 0.1755], ["Pd", "4i", 0.4051, 0, 0.6835], ["Bi", "2c", 0, 0, 0.5], ["Bi", "4i", 0.1923, 0, 0.1467]], "relaxed_in": "r²SCAN", "starting_structure": "a calculated one from the Alexandria database"}, "ground_state": {"method": "r²SCAN", "program": "our DFT code", "energy_above_hull_meV_per_atom": 58, "magnetic_order": "none"}, "notes_on_the_results": {"notes": ["Within 1.5 eV of the Fermi level the density of states, per eV and atom and averaged over about 0.1 eV, is highest (1.67) at the lower end of that range. Within 1.5 eV of the Fermi level it is lowest (0.30) at +1.45 eV.", "The remaining notes are on the crystal's structure and ground state.", "Learned potentials relaxed some other structures of this formula and put them higher, and DFT didn't calculate them, so one may still be lower."]}, "run_times": {"this_property": ["Our DFT code, r²SCAN single point with density of states (10 atoms, 567 k-points, 3,072-point k-mesh for the density of states): 71 s on 16 vCPUs (AMD EPYC)."]}}